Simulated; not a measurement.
{"formula": "PbYInCl6", "space_group": "P-31c", "property": "band gap", "method": {"name": "HSE06, without phonons or spin–orbit coupling, but for the values that name the coupling", "program": "dft", "known_error": "In our tests on ten halides of Tl or Pb, HSE06 without spin–orbit coupling missed the measured gap by 0.3 eV on average, either way."}, "notes": ["The change that spin–orbit coupling makes to the gap is from HSE06 made self-consistent with it.", "In our tests on five halides of Tl or Pb, HSE06's gap with the coupling was 0.4 to 1.0 eV narrower than the measured one."], "values": {"band_gap_eV": 4.32, "gap_type": "direct", "valence_top_at": "Γ", "conduction_bottom_at": "Γ", "least_direct_gap_eV": 4.32, "band_gap_with_spin_orbit_eV": 3.58, "gap_type_with_spin_orbit": "indirect", "least_direct_gap_with_spin_orbit_eV": 3.64}, "structure": {"cell": {"a": 7.281, "c": 12.566}, "sites": [["Pb", "2c", "1/3", "2/3", 0.25], ["Y", "2d", "2/3", "1/3", 0.25], ["In", "2b", 0, 0, 0], ["Cl", "12i", 0.0253, 0.3807, 0.6294]], "relaxed_in": "r²SCAN+rVV10", "starting_structure": "a calculated one from the Alexandria database"}, "ground_state": {"method": "r²SCAN+rVV10", "program": "dft", "energy_above_hull_meV_per_atom": 55, "band_gap_eV": 3.76, "band_gap_with_spin_orbit_eV": 3.04, "magnetic_order": "none"}, "run_times": {"this_property": ["HSE06 single point with band energies, 2 runs (18 atoms, 12 k-points): 27 s (bands at 1 k-point) and 30 s (bands at 5 k-points) on 16 vCPUs.", "HSE06+SOC single point with band energies (18 atoms, 12 k-points, bands at 1 k-point): 2.1 min on 32 vCPUs (Intel Xeon).", "Together these used 83 vCPU-minutes."]}}